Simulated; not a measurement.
{"formula": "K2SO4", "space_group": "Pnma", "property": "the elastic constants, and the bulk, shear and Young's moduli", "method": {"name": "small strains, starting from the crystal as relaxed in PBE+D3", "program": "our DFT code", "run_in": "PBE+D3", "as_run": ["Our DFT code strained the relaxed crystal, in PBE+D3."], "in_general": "The cell is strained slightly along each independent direction, its atoms are relaxed, and the elastic constants are read from the stresses, in the ground state's own method and magnetic order. The moduli are Hill's means for a dense polycrystal at 0 K. They say how a perfect crystal gives at first, and nothing of when it yields or breaks. Our DFT code, VASP or ABINIT gives the forces and stresses, and our own scripts fit the constants to them. Outside our DFT code they also relax the atoms, and they correct VASP's stress for its cutoff."}, "notes": ["Our DFT code strained the relaxed crystal, in PBE+D3."], "values": {"bulk_modulus_in_GPa": 32, "shear_modulus_in_GPa": 17, "Young's_modulus_in_GPa": 43}, "structure": {"cell": {"a": 7.482, "b": 5.771, "c": 10.09}, "sites": [["K", "4c", 0.0105, 0.25, 0.2016], ["K", "4c", 0.3287, 0.25, 0.9115], ["S", "4c", 0.2677, 0.25, 0.5802], ["O", "4c", 0.1999, 0.25, 0.44], ["O", "4c", 0.4668, 0.25, 0.5824], ["O", "8d", 0.1984, 0.038, 0.6491]], "relaxed_in": "PBE+D3", "starting_structure": "a measured one from the Crystallography Open Database"}, "notes_on_the_results": {"notes": ["Elastic constants in GPa (atoms relaxed under strains of about 1%, x along a and y in the plane of a and b): C₁₁ = 59.8, C₁₂ = 21.8, C₁₃ = 20.1, C₂₂ = 52.7, C₂₃ = 19.1, C₃₃ = 57.1, C₄₄ = 11.7, C₅₅ = 19.6, C₆₆ = 19.2.", "A polycrystal, by Hill's mean: bulk modulus 32.4 GPa, shear modulus 17.0 GPa, Young's modulus 43.4 GPa, Poisson's ratio 0.28."]}, "run_times": {"this_calculation": ["Our DFT code, PBE+D3 relaxation in a fixed cell for the elastic constants, 7 runs (28 atoms, 54 k-points): from 8 s (3 steps) to 33 s (7 steps) on 16 vCPUs, summing to 2.9 min."]}}